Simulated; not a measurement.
{"formula": "SrPoO3·H2O", "space_group": "P2_1/c", "property": "relaxed structure and formation energy", "method": {"name": "r²SCAN+rVV10", "program": "our DFT code", "known_error": "On layered crystals in our tests, it missed measured formation enthalpies by 0.08 eV per atom and volumes by 1.9% on average."}, "notes": ["A learned potential took the relaxation's first steps, and DFT finished it. No distortion of lower symmetry was looked for, except any that an order of spins or orbitals brings, so the crystal may be unstable against one.", "The values with spin–orbit coupling rest on a further run, with no atom moved. All the others leave it out. In our tests on six compounds, our DFT code and VASP differed by 0.01 eV per atom on average in the coupling's effect on the formation energy.", "The hull is built from a list of measured and predicted phases of these elements, in the same method. Most of those were relaxed by a learned potential and then loosely by DFT, which in a few left the potential's cell as it was.", "Without spin–orbit coupling, which lowers free atoms of Tl, Pb, Bi and Po, the cohesive energy is too high.", "The density takes Po's mass number as 209.", "The formation energy leaves out zero-point energy, which matters with so much hydrogen.", "A label such as O1 counts that element's sites, in the structure's order.", "Our list of phases has no other structure of this formula, so none was compared.", "Nearly all the compounds of Po from which the hull is built are copies of like elements' compounds, so a missing competing phase is likelier than usual.", "Polonium has no stable isotope, so this crystal is radioactive.", "Without spin–orbit coupling, the gap in r²SCAN+rVV10 of a compound of Pb, Bi or Po can be far wider than the real one, as it is in PbTe and Bi₂Te₃.", "With spin–orbit coupling a gap in r²SCAN+rVV10 is usually too narrow, so it needn't be nearer the real one than the gap without."], "values": {"formation_energy_eV_per_atom": -1.686, "energy_above_hull_meV_per_atom": 6, "cohesive_energy_eV_per_atom": 4.24, "band_gap_eV": 4.12, "gap_is_direct": false, "least_direct_gap_eV": 4.15, "density_g_per_cm3": 5.6, "volume_Å3_per_atom": 13.44, "magnetic_order": "none", "formation_energy_with_spin_orbit_eV_per_atom": -1.619, "band_gap_with_spin_orbit_eV": 3.75, "least_direct_gap_with_spin_orbit_eV": 3.77, "dimensions_of_bonding": 2, "is_polar": false, "nearest_neighbours_Å": {"O–H": 1.01, "Po–O": 1.98, "Sr–O": 2.49}, "neighbours": {"Sr": "7 O at 2.49 to 2.71 Å [1 more O at 3.49 Å]", "Po": "5 O (3 at 1.98 to 2.04 and 2 at 2.62 to 2.72 Å)", "O1": "1 Po at 1.98 Å and 3 Sr (1 at 2.49, 1 at 2.55 and 1 at 2.60 Å)", "O2": "1 H at 1.57 Å (bonded to another atom), 1 Po at 2.01 Å and 2 Sr at 2.51 and 2.71 Å", "O3": "1 H at 1.63 Å (bonded to another atom), 2 Po at 2.04 and 2.62 Å and 1 Sr at 2.53 Å", "O4": "2 H at 1.01 and 1.02 Å (105° apart), 1 Sr at 2.64 Å and 1 Po at 2.72 Å", "H1 and H2": "1 O at 1.01 to 1.02 Å, facing 1 O at 1.57 to 1.63 Å (O–H···O 177 to 179°)"}, "shortest_distances_of_other_pairs_Å": {"Sr–Po": 3.53, "Sr–Sr": 3.93}, "lowest_mixture_of_other_formulas": [{"formula": "Sr(OH)2", "space_group": "Pnma", "share_of_atoms": 0.625, "formation_energy_eV_per_atom": -2.013, "structure_is_from": "the Materials Project"}, {"formula": "PoO2", "space_group": "Pbca", "share_of_atoms": 0.375, "formation_energy_eV_per_atom": -1.159, "structure_is_by_analogy": true}], "energy_above_that_mixture_meV_per_atom": 6}, "structure": {"cell": {"a": 7.725, "b": 7.106, "c": 8.167, "beta": 106.39}, "sites": [["Sr", "4e", 0.0964, 0.1369, 0.3286], ["Po", "4e", 0.3065, 0.6949, 0.5045], ["O", "4e", 0.062, 0.6953, 0.9499], ["O", "4e", 0.2117, 0.0305, 0.8581], ["O", "4e", 0.2974, 0.5972, 0.7368], ["O", "4e", 0.3562, 0.0598, 0.6091], ["H", "4e", 0.2995, 0.0492, 0.7069], ["H", "4e", 0.4894, 0.0709, 0.6657]], "relaxed_in": "r²SCAN+rVV10", "before_relaxation": {"source": "a guess, made by putting other elements into another crystal's structure, with its cell estimated from like compounds, by learned potentials and a fit to DFT's volumes", "space_group": "P2_1/c", "cell": {"a": 7.822, "b": 7.131, "c": 8.173, "beta": 106.83}, "sites": [["Sr", "4e", 0.0979, 0.1338, 0.3298], ["Po", "4e", 0.3056, 0.6957, 0.5064], ["O", "4e", 0.0595, 0.6986, 0.9504], ["O", "4e", 0.2075, 0.0336, 0.86], ["O", "4e", 0.3023, 0.6008, 0.745], ["O", "4e", 0.3504, 0.0455, 0.6186], ["H", "4e", 0.2951, 0.0431, 0.7192], ["H", "4e", 0.4825, 0.0623, 0.6698]]}}, "notes_on_the_results": {"notes": ["Through its 7 O, Sr shares a face with 1 Po, edges with 3 Sr and 1 Po, and corners with 2 Sr and 3 Po. Through its 5 O, Po shares a face with 1 Sr, an edge with 1 Sr, and corners with 3 Sr and 2 Po (Po–O–Po 126°).", "The strongest bonds, judged by their lengths, form layers, and the shortest contact between those is O–H at 1.63 Å. Between atoms other than H it is O–O at 2.63 Å.", "The formation energy is relative to fcc Sr (ferromagnetic in r²SCAN+rVV10, unlike the real metal; the moments lower that metal by about 8 meV per Sr atom), simple cubic Po, O₂ molecules and H₂ molecules.", "The PoO₂ in the mixture lies 55 meV per atom below a measured form, which is in space group Fm-3m (COD 1534201).", "The relaxed crystal is itself among the listed phases, one built by analogy with a form of SrH₂TeO₄.", "No moments survive from a start with parallel spins.", "The band gap is indirect, from a point near k = (0.21, 0.04, −0.27) to Γ. At their nearest, the two edges' k-points lie 0.24 Å⁻¹ apart. The least direct gap lies at Γ. Here k is in the reciprocal axes of the conventional cell."]}, "run_times": {"relaxation_and_ground_state": ["The learned potential PET-MAD, first guess at the structure, which DFT may not use (32 atoms): 16 s on 4 vCPUs (AMD EPYC).", "Our DFT code, r²SCAN+rVV10 single point (32 atoms, 24 k-points, spin-polarised): 42 s on 16 vCPUs (Intel Xeon).", "Our DFT code, r²SCAN+rVV10 single point (32 atoms, 18 k-points): 50 s on 4 vCPUs (Intel Xeon).", "Our DFT code, r²SCAN+rVV10 relaxation, 2 runs (32 atoms): 82 s (90 k-points, 2 steps) and 5.7 min (24 k-points, 27 steps) on 16 vCPUs (Intel Xeon).", "Our DFT code, r²SCAN+rVV10 single point with band energies, 3 runs (32 atoms, 24 k-points): from 24 s (bands at 15 k-points) to 42 s (bands at 74 k-points) on 16 vCPUs (Intel Xeon), summing to 1.7 min.", "Our DFT code, r²SCAN+rVV10+SOC single point with band energies, 2 runs (32 atoms, 18 k-points): 2.2 min (bands at 13 k-points) and 56 min (with a search for the band edges over many further k-points) on 16 vCPUs (Intel Xeon).", "Together these used 18 vCPU-hours."]}}